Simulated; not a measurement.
{"formula": "Fe3Rh4Ge", "space_group": "P4/mmm", "property": "relaxed structure and formation energy", "method": {"name": "r²SCAN", "program": "dft", "known_error": "On magnetic metals in our tests, it missed measured formation enthalpies by 0.08 eV per atom and volumes by 2% on average. Its competing phases and elements may have used any of our builds. Put on one zero, their energies agreed within 0.13 meV per atom in nine of ten, but about one magnetic run in fifty ended in another state."}, "notes": ["A learned potential took the relaxation's first steps, and DFT finished it. No distortion of lower symmetry was looked for, except any that an order of spins or orbitals brings, so the crystal may be unstable against one.", "The hull is built from a list of measured and predicted phases of these elements, in the same method. Most of those were relaxed by a learned potential and then loosely by DFT, which in a few left the potential's cell as it was.", "In our tests the cohesive energies of 22 transition metals missed by 0.4 eV per atom on average, and a compound carries its elements' errors in proportion.", "The states at the Fermi level are averaged over about 0.1 eV.", "A label such as Fe1 counts that element's sites, in the structure's order.", "The formation energy is relative to ferromagnetic bcc Fe, fcc Rh and diamond Ge.", "Our list of phases has no other structure of this formula, so none was compared.", "r²SCAN puts the magnetic metals Cr, Fe and Co too low in energy beside many of their compounds, so one that has been made can seem unstable, most of all where that element is among its competing phases. In our tests, the formation energies of CoSb, Co₂P, Zr₂Co, HfCo₂, FeGe, FeSi and Cr₃Si lay about 0.1 to 0.2 eV per atom above measured ones, but those of Pt's alloys with Cr or Fe (CrPt₃, FePt, FePt₃ and Fe₃Pt) lay about as far below.", "r²SCAN can give a metal moments that are too large, or that the real one lacks, and can choose the wrong order."], "caution": "Some of these results are doubtful; see the notes after them.", "values": {"formation_energy_eV_per_atom": -0.308, "energy_above_hull_meV_per_atom": 20, "cohesive_energy_eV_per_atom": 5.26, "band_gap_eV": 0.0, "states_at_fermi_level_per_eV_per_atom": 0.37, "unenhanced_sommerfeld_coefficient_mJ_per_K2_per_mol_of_atoms": 0.86, "density_g_per_cm3": 10.15, "volume_Å3_per_atom": 13.33, "magnetic_order": "ferrimagnetic", "kind_of_order_is_decided_in_this_method": false, "net_moment_μB_per_formula_unit": 3.89, "dimensions_of_bonding": 3, "is_polar": false, "nearest_neighbours_Å": {"Fe–Rh": 2.58, "Rh–Ge": 2.58}, "neighbours": {"Fe1": "8 Rh at 2.62 Å and 4 Fe at 2.86 Å", "Fe2": "8 Rh at 2.58 Å and 4 Ge at 2.86 Å", "Fe3": "8 Rh at 2.62 Å and 4 Fe at 2.86 Å", "Rh": "6 Fe (2 at 2.58 and 4 at 2.62 Å), 2 Ge at 2.58 Å and 4 Rh at 2.86 Å", "Ge": "8 Rh at 2.58 Å and 4 Fe at 2.86 Å"}, "lowest_mixture_of_other_formulas": [{"formula": "Fe9Rh7", "space_group": "Pm-3m", "share_of_atoms": 0.5, "formation_energy_eV_per_atom": -0.226, "structure_is_by_analogy": true}, {"formula": "FeRh4Ge2", "space_group": "R-3m", "share_of_atoms": 0.438, "formation_energy_eV_per_atom": -0.46, "structure_is_from": "Alexandria"}, {"formula": "FeRh", "space_group": "Pm-3m", "share_of_atoms": 0.062, "formation_energy_eV_per_atom": -0.235, "structure_is_from": "the Materials Project"}], "energy_above_that_mixture_meV_per_atom": 20}, "structure": {"cell": {"a": 4.051, "c": 6.499}, "sites": [["Fe", "1a", 0, 0, 0], ["Fe", "1b", 0, 0, 0.5], ["Fe", "1c", 0.5, 0.5, 0], ["Rh", "4i", 0, 0.5, 0.2545], ["Ge", "1d", 0.5, 0.5, 0.5]], "relaxed_in": "r²SCAN", "before_relaxation": {"source": "a calculated one from the Alexandria database", "space_group": "P4/mmm", "cell": {"a": 4.127, "c": 6.43}, "sites": [["Fe", "1a", 0, 0, 0], ["Fe", "1b", 0, 0, 0.5], ["Fe", "1c", 0.5, 0.5, 0], ["Rh", "4i", 0, 0.5, 0.2586], ["Ge", "1d", 0.5, 0.5, 0.5]]}}, "notes_on_the_results": {"notes": ["The relaxed crystal is itself among the listed phases, one from Alexandria.", "The magnetic order is undecided, since the lowest states are too close to rank with confidence."]}, "run_times": {"relaxation_and_ground_state": ["The learned potential PET-OMat, first guess at the structure, which DFT may not use (8 atoms): 9 s on 4 vCPUs (AMD EPYC).", "r²SCAN single point, 14 runs: from 7 s (8 atoms, 96 k-points, spin-polarised) to 47 s (8 atoms, 810 k-points, spin-polarised) on 4 vCPUs, summing to 4.2 min.", "r²SCAN single point, 5 runs (16 atoms, spin-polarised, light settings): from 9 s to 21 s (both of those: 192 k-points) on 16 vCPUs, summing to 77 s.", "r²SCAN relaxation, 2 runs (8 atoms, 384 k-points, spin-polarised): 15 s (4 steps) and 19 s (6 steps) on 4 vCPUs.", "r²SCAN relaxation, 2 runs (16 atoms, spin-polarised): 17 s (200 k-points, 4 steps) and 32 s (192 k-points, 9 steps) on 16 vCPUs (AMD EPYC).", "r²SCAN single point (8 atoms, 384 k-points, spin-polarised, light settings): 24 s on 4 vCPUs (Intel Xeon 6975P-C).", "r²SCAN single point with band energies (8 atoms, 810 k-points, bands at 193 k-points, spin-polarised): 12 s on 16 vCPUs (AMD EPYC).", "Together these used 58 vCPU-minutes."]}}